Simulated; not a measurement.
{"formula": "K2TcBrCl5", "space_group": "I4mm", "property": "effective masses", "method": {"name": "r²SCAN+rVV10 without spin–orbit coupling or phonons, as the bare bands' conductivity masses, averaged over each edge's carriers at 300 K", "program": "The DFT code and BoltzTraP2 26.3.1", "known_error": "We have no test on magnets, whose masses depend strongly on the functional."}, "notes": ["A carrier's mass is the harmonic mean over directions.", "The distance to the next band is the least at one k-point, among the states within 0.1 eV of the edge.", "The moments are held in their order, which a real crystal may have lost at 300 K. Another order, even of nearly the same energy, can halve or double a heavy mass.", "Values are capped at 50 mₑ. A heavier mass is only rough, and the interpolation's noise can make it far too light.", "The remaining notes are on the crystal's structure and ground state.", "Without a U, the gap in r²SCAN+rVV10 of a compound with moments on an open d shell can be several times too narrow.", "r²SCAN+rVV10 can choose the wrong magnetic order, or give one to a crystal that really has none."], "values": {"electron_mass_mₑ": 2.1, "electron_masses_by_direction_mₑ": {"in the ab plane": 1.4, "along c": "over 50"}, "electron_density_of_states_mass_mₑ": 3.1, "effective_density_of_conduction_states_at_300_K_per_cm3": 1.4e+20, "distance_to_the_next_conduction_band_of_its_spin_eV": 0.09, "hole_mass_mₑ": 2.2, "hole_masses_by_direction_mₑ": {"in the ab plane": 1.5, "along c": "over 50"}, "hole_density_of_states_mass_mₑ": 3.4, "effective_density_of_valence_states_at_300_K_per_cm3": 1.6e+20, "distance_to_the_next_valence_band_of_its_spin_eV": 0.12}, "structure": {"cell": {"a": 6.92, "c": 9.907}, "sites": [["K", "4b", 0, 0.5, 0], ["Tc", "2a", 0, 0, 0.2491], ["Br", "2a", 0, 0, 0.5018], ["Cl", "2a", 0, 0, 0.0101], ["Cl", "8c", 0.2407, 0.2407, 0.2509]], "relaxed_in": "r²SCAN+rVV10", "starting_structure": "a calculated one from the Alexandria database"}, "ground_state": {"method": "r²SCAN+rVV10", "program": "dft", "energy_above_hull_meV_per_atom": 5, "magnetic_order": "antiferromagnetic"}, "notes_on_the_results": {"notes": ["Electrons: 1.42 mₑ in the ab plane and 240 along c, with a harmonic mean of 2.13. Their density-of-states mass, with all bands and valleys, is 3.14 mₑ. At the edge's own wavevector, the next band of its spin lies 0.23 eV higher. Among the states within 0.1 eV of the edge, that vertical distance falls to about 0.09 eV.", "Holes: 1.50 mₑ in the ab plane and over 400 along c, with a harmonic mean of 2.24. Their density-of-states mass, with all bands and valleys, is 3.43 mₑ. At the edge's own wavevector, the next band of its spin lies 0.34 eV lower. Among the states within 0.1 eV of the edge, that vertical distance falls to about 0.12 eV.", "The magnetic cell is twice as large as the crystal's primitive cell. That folds the bands, so the next band can be the same one, brought from another wavevector."]}, "run_times": {"this_property": ["r²SCAN+rVV10 single point with band energies, 6 runs (18 atoms, 100 k-points, spin-polarised): from 10 s (bands at 1 k-point) to 3.2 min (bands at 320 k-points) on 16 vCPUs, summing to 11 min.", "BoltzTraP2, band interpolation and Boltzmann transport (18 atoms, 16 bands, 258 irreducible k-points): 6 s on 4 vCPUs (Intel Xeon).", "Together these used 2.8 vCPU-hours."]}}